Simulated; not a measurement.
{"formula": "Ti3Ga4", "space_group": "I4/mmm", "property": "electric field gradients and quadrupole couplings", "method": {"name": "r²SCAN", "program": "dft", "known_error": "In our tests on 74 crystals, 83 quadrupole couplings of various elements lay typically 10% from the measured ones, and within 25% four times in five, though small ones can be far off."}, "notes": ["The gradients are for atoms at rest. Vzz is the tensor's principal value of largest size. A coupling is the size of eQVzz/h, for the isotope's tabulated quadrupole moment Q (Stone, IAEA, INDC(NDS)-0833, 2021). A site's number counts its element's sites in the structure's order."], "caution": "Some of these results are doubtful; see the notes after them.", "structure": {"cell": {"a": 6.416, "c": 5.433}, "sites": [["Ti", "2a", 0, 0, 0], ["Ti", "4d", 0, 0.5, 0.25], ["Ga", "8h", 0.3005, 0.3005, 0]], "relaxed_in": "r²SCAN", "starting_structure": "a calculated one from the Alexandria database"}, "values": {"sites": {"Ti1": {"Vzz_1e21_V_per_m2": 5.23, "asymmetry": 0.0, "isotope": "49Ti", "quadrupole_coupling_size_MHz": 31.2, "highest_NQR_line_MHz": 6.69}, "Ti2": {"Vzz_1e21_V_per_m2": -4.02, "asymmetry": 0.0, "isotope": "49Ti", "quadrupole_coupling_size_MHz": 24.0, "highest_NQR_line_MHz": 5.15}, "Ga": {"Vzz_1e21_V_per_m2": -7.54, "asymmetry": 0.37, "Vzz_axis": "at right angles to c", "isotope": "69Ga", "quadrupole_coupling_size_MHz": 31.2, "highest_NQR_line_MHz": 15.9}}}, "ground_state": {"method": "r²SCAN", "program": "dft", "energy_above_hull_meV_per_atom": 51, "magnetic_order": "none"}, "notes_on_the_results": {"notes": ["By Löwdin's projections, Ga's p orbital along the axis of Vzz holds 0.89 electrons, and the two across it 0.78 each on average. These counts move charge from anions to cations, so they compare only between sites with like neighbours, and to about 0.03 electron. In our tests an imbalance of under 0.2 electron followed the gradient poorly.", "At Ti1 and Ti2, a coarser mesh of k-points may change the gradient by up to a quarter, or by 0.04 × 10²¹ V/m² where it is small."]}, "run_times": {"this_property": ["r²SCAN single point with electric field gradients (7 atoms, 16×16×16 k-mesh): 15 s on 16 vCPUs (AMD EPYC).", "r²SCAN single point with electric field gradients (7 atoms, 12×12×12 k-mesh): 24 s on 4 vCPUs (AMD EPYC).", "r²SCAN single point (7 atoms, 768 k-points): 17 s on 4 vCPUs (AMD EPYC).", "Together these used 6.7 vCPU-minutes."]}}